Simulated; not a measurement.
{"material": "amorphous Sm₀.₉Zr₀.₁O₁.₅₅ on 4H-SiC", "family": "amorphous insulators on GaN and silicon carbide", "design": {"channel": "4H-SiC", "host": "Sm", "guest": "Zr", "share": 0.1, "nitrogen": 0}, "what": "one cell of amorphous Sm₀.₉Zr₀.₁O₁.₅₅", "formula": "Sm34Zr4O59", "method": "Quenched from the melt with the learned potential PET-MAD, which also gave the vibrations, and relaxed with its cell in r²SCAN (our DFT code). The gap with vibrations is from one snapshot, so its difference from the gap at rest is noisy. A gap is at Γ. It passes over one filled level for every 20 anions, and up to as many empty ones that are spread over fewer than ten atoms. The optical permittivity is from r²SCAN in VASP.", "check_against_measurements": {"summary": "Barriers for holes were compared with 18 photoemission values from three groups, mostly of simple oxides on GaN. A change of insulator within one group's values was 0.63 eV off, against 1.03 eV for predicting no change, but among the metal oxides alone it was hardly better than predicting no change. Barriers for electrons failed the same check (1.6 eV off, no better than no change), and oxynitrides, the interface's own dipole and the other properties are unchecked.", "properties": {"barrier for holes": {"bar": "missed, with an error in a change of 0.63 eV, where 0.5 was allowed and predicting no change gives 1.03", "least_change_taken_as_resolved": "0.65 eV"}}, "failed": {"barrier for electrons": "an error in a change of 1.63 eV, against a bar of 0.50 and 1.60 for predicting no change"}}, "known_limit": "Against 12 measured cases on GaN and SiC, ten of this method's conduction edges were within about 0.8 eV, as often high as low. MgO's was about 3 eV too low, and that of an oxide of Al and Ti 1.5 eV too high. So a change in the barrier for electrons between insulators was no better than predicting none. Where our DFT code holds a lanthanide's 4f shell in the core, it uses pslibrary's PAW files with an added f projector. That projector was set by agreement with VASP, so a repeat in VASP isn't wholly independent.", "caveats": ["The learned potential treated Sm as Y. DFT has Sm with its 4f shell in the core, so the edges leave out any 4f levels.", "By our own rule, a cell is partly crystallised if its cations' strongest Bragg peak is over half a perfect crystal's. Glassy ones have 0.15 to 0.4 of it, and some lie between.", "The hybrid's gaps of these glasses can miss those of real films by about 2 eV either way. Silica's is 9.9 eV against a measured 8.9 (Afanas'ev and Stesmans, 2000), and MgO's barriers on GaN are 2.3 eV for holes and 0.1 for electrons, against a measured 1.2 and 2.8 (Supardan and colleagues, 2019)."], "quench_ps": 13.8, "partly_crystallised": false, "density_g_cm3": 6.777, "optical_permittivity_zz": 3.949, "gap_ev": {"r2scan": 3.767, "hse06": 4.737, "dielectric_dependent_pbe0": 5.504, "dielectric_dependent_pbe0_with_vibrations": 5.3}, "cations": {"Sm": {"anions_around": 6.324, "median_bond_angstrom": 2.354}, "Zr": {"anions_around": 6.0, "median_bond_angstrom": 2.12}}, "largest_force_left_ev_angstrom": 0.053, "structure_from_learned_potential": {"lattice_angstrom": [[11.408, 0.0, 0.0], [0.0, 11.408, 0.0], [0.0, 0.0, 11.408]], "sites_fractional": [["Sm", 0.0324, 0.611, 0.414], ["O", 0.1031, 0.3973, 0.0358], ["O", 0.6233, 0.7047, 0.6998], ["Zr", 0.577, 0.8957, 0.7237], ["Sm", 0.053, 0.3406, 0.2126], ["Sm", 0.313, 0.5423, 0.2869], ["Sm", 0.5673, 0.7275, 0.3581], ["Sm", 0.0479, 0.8928, 0.9802], ["O", 0.1574, 0.9329, 0.1392], ["O", 0.4295, 0.1327, 0.2076], ["O", 0.3839, 0.1555, 0.949], ["Sm", 0.7489, 0.0217, 0.4897], ["O", 0.9103, 0.4731, 0.5013], ["O", 0.2402, 0.6767, 0.1677], ["O", 0.9355, 0.1918, 0.1242], ["Sm", 0.2262, 0.3819, 0.7083], ["Sm", 0.5162, 0.7517, 0.0433], ["O", 0.7549, 0.9109, 0.6661], ["Sm", 0.3165, 0.6811, 0.5695], ["Zr", 0.7877, 0.1913, 0.2241], ["O", 0.3964, 0.3597, 0.299], ["O", 0.7284, 0.8421, 0.4142], ["O", 0.5187, 0.6345, 0.2036], ["O", 0.3846, 0.6878, 0.9106], ["Sm", 0.7832, 0.731, 0.579], ["Sm", 0.3016, 0.0384, 0.0709], ["O", 0.1965, 0.1942, 0.1411], ["O", 0.3882, 0.2372, 0.7031], ["Sm", 0.5534, 0.5212, 0.5756], ["Sm", 0.929, 0.4239, 0.6893], ["Sm", 0.0885, 0.9076, 0.5315], ["O", 0.0869, 0.5187, 0.7386], ["Zr", 0.5338, 0.2653, 0.3503], ["O", 0.2937, 0.4522, 0.8747], ["Sm", 0.9619, 0.2261, 0.4848], ["Sm", 0.7354, 0.6782, 0.8592], ["O", 0.6817, 0.61, 0.4649], ["Sm", 0.552, 0.9888, 0.2273], ["O", 0.6111, 0.5843, 0.9747], ["O", 0.0172, 0.864, 0.3495], ["Sm", 0.5696, 0.1784, 0.9521], ["O", 0.3541, 0.48, 0.1031], ["O", 0.071, 0.3108, 0.6116], ["O", 0.2089, 0.7051, 0.4152], ["O", 0.6466, 0.1203, 0.3385], ["Sm", 0.0377, 0.0336, 0.2506], ["Sm", 0.2225, 0.5913, 0.9985], ["O", 0.916, 0.9213, 0.1267], ["O", 0.5688, 0.0249, 0.5892], ["O", 0.2443, 0.0111, 0.6461], ["O", 0.227, 0.9994, 0.3861], ["O", 0.8801, 0.3194, 0.3127], ["Sm", 0.7757, 0.9422, 0.0004], ["O", 0.4378, 0.9756, 0.8095], ["Sm", 0.2783, 0.19, 0.3274], ["Sm", 0.0235, 0.6934, 0.7547], ["O", 0.6723, 0.8428, 0.1578], ["O", 0.9338, 0.0414, 0.9053], ["O", 0.9556, 0.0417, 0.5713], ["O", 0.21, 0.9823, 0.9035], ["O", 0.5936, 0.4093, 0.7234], ["O", 0.888, 0.7881, 0.9058], ["O", 0.6828, 0.0981, 0.0911], ["O", 0.511, 0.3543, 0.971], ["O", 0.4499, 0.8799, 0.3631], ["Sm", 0.8482, 0.0992, 0.7387], ["O", 0.1832, 0.2339, 0.8456], ["Sm", 0.5459, 0.4645, 0.12], ["Sm", 0.016, 0.227, 0.945], ["O", 0.1781, 0.7777, 0.6669], ["Sm", 0.3907, 0.9907, 0.5173], ["O", 0.3731, 0.5226, 0.6602], ["Sm", 0.5828, 0.2302, 0.6457], ["O", 0.973, 0.7418, 0.5626], ["O", 0.8801, 0.6194, 0.2948], ["O", 0.7755, 0.1983, 0.5801], ["Sm", 0.2943, 0.3196, 0.0101], ["O", 0.0903, 0.2019, 0.349], ["O", 0.6335, 0.8458, 0.9012], ["Sm", 0.4721, 0.5053, 0.8437], ["O", 0.8662, 0.0789, 0.3362], ["O", 0.8493, 0.602, 0.7291], ["O", 0.608, 0.3633, 0.4757], ["Zr", 0.301, 0.1087, 0.7846], ["O", 0.4282, 0.824, 0.6334], ["O", 0.6625, 0.1214, 0.8009], ["Sm", 0.2605, 0.8332, 0.2711], ["O", 0.4376, 0.6092, 0.4363], ["O", 0.4128, 0.8933, 0.1232], ["Sm", 0.2947, 0.8332, 0.8089], ["O", 0.1378, 0.4716, 0.3244], ["O", 0.66, 0.3417, 0.2273], ["Sm", 0.7762, 0.4688, 0.3716], ["O", 0.1386, 0.7401, 0.9066], ["O", 0.4254, 0.1745, 0.4575], ["Sm", 0.8499, 0.8081, 0.2662], ["O", 0.8988, 0.2756, 0.8118]]}, "structure_after_r2scan": {"lattice_angstrom": [[11.423, -0.493, 0.177], [-0.493, 11.701, 0.405], [0.177, 0.405, 11.81]], "sites_fractional": [["Sm", 0.0288, 0.608, 0.4101], ["O", 0.1003, 0.4045, 0.0392], ["O", 0.594, 0.6114, 0.6948], ["Zr", 0.6012, 0.9436, 0.739], ["Sm", 0.0659, 0.3321, 0.2142], ["Sm", 0.3153, 0.527, 0.2954], ["Sm", 0.5714, 0.7098, 0.3568], ["Sm", 0.0531, 0.906, 0.9649], ["O", 0.1617, 0.9389, 0.1306], ["O", 0.4378, 0.1311, 0.2263], ["O", 0.41, 0.1768, 0.9316], ["Sm", 0.7841, 0.0034, 0.4758], ["O", 0.8971, 0.458, 0.5058], ["O", 0.2127, 0.6576, 0.1924], ["O", 0.9413, 0.1986, 0.1204], ["Sm", 0.2029, 0.4008, 0.7247], ["Sm", 0.5111, 0.7627, 0.0596], ["O", 0.7242, 0.8439, 0.6881], ["Sm", 0.3426, 0.7041, 0.5619], ["Zr", 0.7853, 0.1894, 0.2171], ["O", 0.3926, 0.3487, 0.2999], ["O", 0.7375, 0.8225, 0.4197], ["O", 0.5035, 0.6211, 0.2093], ["O", 0.3752, 0.7064, 0.9282], ["Sm", 0.7648, 0.6944, 0.5778], ["Sm", 0.3242, 0.0519, 0.0708], ["O", 0.2051, 0.1899, 0.153], ["O", 0.3593, 0.2907, 0.6785], ["Sm", 0.5184, 0.4736, 0.5814], ["Sm", 0.8574, 0.4152, 0.7113], ["Sm", 0.0893, 0.8839, 0.52], ["O", 0.0379, 0.4914, 0.7739], ["Zr", 0.5323, 0.2576, 0.3242], ["O", 0.2783, 0.4756, 0.8788], ["Sm", 0.9803, 0.2872, 0.4821], ["Sm", 0.732, 0.7145, 0.8485], ["O", 0.6647, 0.5793, 0.4637], ["Sm", 0.5586, 0.9837, 0.2507], ["O", 0.6055, 0.6173, 0.9806], ["O", 0.028, 0.8599, 0.3344], ["Sm", 0.6086, 0.243, 0.8685], ["O", 0.3457, 0.4787, 0.1062], ["O", 0.0112, 0.2784, 0.6731], ["O", 0.2035, 0.7081, 0.4325], ["O", 0.6563, 0.1329, 0.3467], ["Sm", 0.0347, 0.0418, 0.222], ["Sm", 0.2058, 0.5921, 0.0129], ["O", 0.9145, 0.9216, 0.1023], ["O", 0.609, 0.0086, 0.5688], ["O", 0.2667, 0.0217, 0.6699], ["O", 0.2464, 0.9822, 0.4047], ["O", 0.8817, 0.3149, 0.306], ["Sm", 0.7742, 0.9895, 0.9862], ["O", 0.4974, 0.0983, 0.7412], ["Sm", 0.2748, 0.1715, 0.3438], ["Sm", 0.019, 0.6794, 0.7577], ["O", 0.6567, 0.8373, 0.1826], ["O", 0.957, 0.0688, 0.901], ["O", 0.9512, 0.9943, 0.577], ["O", 0.2445, 0.9948, 0.9027], ["O", 0.6421, 0.3464, 0.7031], ["O", 0.9036, 0.8035, 0.8766], ["O", 0.6843, 0.1051, 0.1001], ["O", 0.5086, 0.3918, 0.9437], ["O", 0.452, 0.849, 0.4006], ["Sm", 0.9048, 0.1041, 0.7172], ["O", 0.1889, 0.2432, 0.8563], ["Sm", 0.5457, 0.4707, 0.1073], ["Sm", 0.9984, 0.266, 0.9354], ["O", 0.1873, 0.778, 0.6613], ["Sm", 0.4031, 0.9849, 0.5365], ["O", 0.3509, 0.543, 0.6668], ["Sm", 0.6105, 0.2022, 0.5845], ["O", 0.9688, 0.7135, 0.558], ["O", 0.8746, 0.621, 0.2926], ["O", 0.8089, 0.1871, 0.5582], ["Sm", 0.3032, 0.3257, 0.9986], ["O", 0.079, 0.181, 0.3588], ["O", 0.6208, 0.8684, 0.9095], ["Sm", 0.4598, 0.5622, 0.8409], ["O", 0.844, 0.0405, 0.2905], ["O", 0.8305, 0.5998, 0.7429], ["O", 0.6032, 0.3509, 0.4507], ["Zr", 0.3219, 0.1439, 0.777], ["O", 0.4485, 0.8464, 0.6856], ["O", 0.7193, 0.0716, 0.8023], ["Sm", 0.2441, 0.8291, 0.272], ["O", 0.4248, 0.5858, 0.4426], ["O", 0.4112, 0.8992, 0.1474], ["Sm", 0.2893, 0.8446, 0.8082], ["O", 0.1235, 0.4403, 0.3664], ["O", 0.6623, 0.3437, 0.2127], ["Sm", 0.7659, 0.4571, 0.3618], ["O", 0.1323, 0.7406, 0.907], ["O", 0.4414, 0.1633, 0.4624], ["Sm", 0.8478, 0.8094, 0.2568], ["O", 0.8203, 0.2951, 0.8695]]}, "run_times": ["r²SCAN and HSE06 on the channel's crystal in our DFT code (8 atoms): 8 s on 16 vCPUs (Intel Xeon).", "melt, quench and vibrations of the glass with PET-MAD, 6 runs (97 atoms): 1,424 to 1,512 s each on 4 vCPUs (AMD EPYC).", "r²SCAN relaxation of the glass in our DFT code, 6 runs (97 atoms): 124 to 376 s each on 16 vCPUs (AMD EPYC, Intel Xeon).", "levels of the glass in our DFT code, once with HSE06 and twice with dielectric-dependent PBE0, 6 runs (97 atoms): 243 to 1,049 s each on 16 vCPUs (AMD EPYC, Intel Xeon).", "melt and quench of the insulator on the channel with PET-MAD, 10 runs (269 atoms): 1,135 to 3,112 s each on 16 vCPUs (AMD EPYC).", "r²SCAN relaxation of the stack in our DFT code, 10 runs (365 atoms): 235 to 446 s each on 16 vCPUs (AMD EPYC)."]}